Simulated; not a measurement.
{"formula": "Sr2C3", "space_group": "Fdd2", "property": "lattice thermal conductivity", "of": {"temperature_K": 300}, "method": {"name": "the phonons' Boltzmann equation by relaxation times, with three-phonon and isotope scattering, and wave-like tunnelling between branches, on forces from r²SCAN", "program": "The DFT code and phono3py 4.13, with our own scripts for the force constants", "known_error": "In our tests near 300 K, some in PBEsol, crystals that were too anharmonic for this method or had imaginary modes came out at 0.3 to 4 times the measured value."}, "notes": ["An element's sites are numbered in the order in which the structure lists them.", "Wavevectors q are in the reciprocal axes of the conventional cell.", "The remaining notes are on the crystal's structure and ground state.", "The gap in r²SCAN is typically 20 to 30% too narrow, by our tests."], "caution": "Some of these results are doubtful; see the notes after them.", "values": {"conductivity_W_per_m_K": null}, "structure": {"cell": {"a": 10.447, "b": 17.592, "c": 4.109}, "sites": [["Sr", "16b", 0.1092, 0.1886, 0], ["C", "8a", 0, 0, 0.2448], ["C", "16b", 0.1037, 0.0438, 0.2431]], "relaxed_in": "r²SCAN", "starting_structure": "a guess, made by putting other elements into another crystal's structure, and relaxing or resizing it with learned potentials"}, "ground_state": {"method": "r²SCAN", "program": "dft", "energy_above_hull_meV_per_atom": 22, "magnetic_order": "none"}, "notes_on_the_results": {"notes": ["The conductivity isn't settled, since the fitted force constants give imaginary phonons, among them a long sound wave of 7i cm⁻¹ at q = (0, 0, 2/15) (in the Brillouin zone of Fdd2), moving the atoms mostly along b, with 83% of its kinetic energy on Sr and 17% on C (11% on C2), which may be the fit's error or a real instability.", "With the imaginary modes simply left out, phono3py gives 4.3 W/(m K) at 300 K, as a mean over directions, with principal values from 3.3 to 5.1. That is by relaxation times and tunnelling, and without four-phonon scattering. It may be far off, and counts as no value. In our test in DFT, five real crystals with modes of up to 110i cm⁻¹ came out at 0.3 to 1.9 times their measured conductivities.", "In its harmonic spectrum, by frozen waves, a mode at Γ or on the zone's boundary is too soft, beside the calculation's noise, to be sure of its frequency or that it's real.", "The remaining notes are on the crystal's structure and ground state.", "The crystal lies 22 meV per atom above another structure of this formula, one from our own calculations in space group C2/m."]}, "run_times": {"this_property": ["Drawing of randomly displaced supercells: 2 s on 4 vCPUs (AMD EPYC).", "r²SCAN single point, 76 runs: from 9 s (40 atoms, 12 k-points) to 30 s (50 atoms, 24 k-points) on 16 vCPUs (AMD EPYC), summing to 15 min.", "r²SCAN single point, 70 runs: from 11 s (30 atoms, 12 k-points) to 28 s (40 atoms, 8 k-points) on 4 vCPUs (AMD EPYC), summing to 22 min.", "r²SCAN DFPT permittivity and Born charges with their ground state (10 atoms, 80 k-points, further k-points of its own for the field's response): 11 s on 16 vCPUs (AMD EPYC).", "phono3py, harmonic phonons, after a fit of force constants to given forces (10 atoms, 900 q-points): 64 s on 16 vCPUs (AMD EPYC).", "phono3py, phonon Boltzmann transport by relaxation times with three-phonon scattering, after a fit of force constants to given forces (10 atoms, 900 q-points): 3.1 min on 16 vCPUs (AMD EPYC).", "Together these used 6.6 vCPU-hours."]}}